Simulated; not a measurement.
{"formula": "AgIrSbO6", "space_group": "P-31c", "property": "band gap", "method": {"name": "HSE06, without phonons or spin–orbit coupling", "program": "dft", "known_error": "In our one test on a magnet of a 4d or 5d metal HSE06's gap was about 2 eV wider than the measured one, and in 44 magnetic insulators of 3d metals it missed by 0.7 eV on average."}, "notes": ["Whether the gap is direct is judged in the zone of the magnetic cell, which is twice as large as the crystal's primitive cell and folds its bands.", "HSE06 with spin–orbit coupling isn't set up here for magnets.", "Spin–orbit coupling, which is left out, may change this gap.", "An atomic sphere holds only a third to three quarters of a 4d or 5d ion's spin.", "The remaining notes are on the crystal's structure and ground state.", "A non-collinear magnetic order, of which none was calculated, may be lower.", "Without a U, r²SCAN can turn an insulating oxide or halide with moments into a metal.", "The magnetic orders were compared without spin–orbit coupling, which is strong on Ir, and can change which is lowest.", "r²SCAN can give a metal moments that are too large, or that the real one lacks, and can choose the wrong order."], "caution": "Some of these results are doubtful; see the notes after them.", "values": {"band_gap_eV": 0.35, "gap_type": "indirect", "least_direct_gap_eV": 0.45, "band_gap_with_spin_orbit_eV": null, "sizes_of_the_largest_moments_within_atomic_spheres_μB": {"Ir": 1.06, "O": 0.17}}, "structure": {"cell": {"a": 5.246, "c": 9.572}, "sites": [["Ag", "2b", 0, 0, 0], ["Ir", "2c", "1/3", "2/3", 0.25], ["Sb", "2d", "2/3", "1/3", 0.25], ["O", "12i", 0.0092, 0.3754, 0.1381]], "relaxed_in": "r²SCAN", "starting_structure": "a calculated one from the Alexandria database"}, "ground_state": {"method": "r²SCAN", "program": "dft", "energy_above_hull_meV_per_atom": 74, "band_gap_eV": 0.0, "band_gap_with_spin_orbit_eV": 0.0, "magnetic_order": "antiferromagnetic"}, "notes_on_the_results": {"notes": ["HSE06 can hold up moments and open a false gap in a compound of a 4d or 5d metal that is really a metal, as many ruthenates and molybdates are.", "The remaining notes are on the crystal's structure and ground state.", "In its magnetic order, a distortion strains the crystal by up to 0.3% and shifts atoms by up to 0.02 Å, which is averaged out in the structure that is given."]}, "run_times": {"this_property": ["HSE06 single point with band energies, 2 runs (36 atoms, 45 k-points, spin-polarised): 2.0 min (bands at 7 k-points) and 2.5 min (bands at 14 k-points) on 32 vCPUs (AMD EPYC).", "PBEsol+U single point, 6 runs (36 atoms, 6 k-points, spin-polarised): 13 to 25 s each on 4 vCPUs (AMD EPYC), summing to 2.0 min.", "PBEsol+U search for the lowest filling of the orbitals (36 atoms, 6 k-points, spin-polarised, light settings): 4.2 min on 4 vCPUs (AMD EPYC).", "HSE06 single point with band energies (36 atoms, 45 k-points, bands at 14 k-points, spin-polarised): 27 min on 32 vCPUs (AMD EPYC).", "Together these used 17 vCPU-hours."]}}